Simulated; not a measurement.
{"formula": "YAu2Sn", "space_group": "P6_3/mmc", "property": "Mössbauer parameters", "of": {"nucleus": "197Au"}, "method": {"name": "r²SCAN", "program": "dft", "known_error": "Those of linear gold(I) were 11 to 38% too small, and those of square-planar gold(III) up to 1.9 mm/s off, most of all where the measured one is near zero."}, "notes": ["Spin–orbit coupling is left out, which can move the gradients at and beside Au and Sn. In our tests it moved some heavy elements' by next to nothing, and Bi's in Bi₂Se₃ by over half.", "The line was fitted to shifts from −1.47 to +2.45 mm/s, so one outside that range may be further off."], "structure": {"cell": {"a": 4.642, "c": 9.486}, "sites": [["Y", "2c", "1/3", "2/3", 0.25], ["Au", "4f", "1/3", "2/3", 0.6008], ["Sn", "2a", 0, 0, 0]], "relaxed_in": "r²SCAN", "starting_structure": "a calculated one from the Open Quantum Materials Database"}, "values": {"sites": {"Au": {"isomer_shift_mm_per_s": null, "quadrupole_splitting_mm_per_s": -0.52, "Vzz_1e21_V_per_m2": -4.94, "asymmetry": 0, "Vzz_axis": "along c (towards a neighbouring Au)"}}}, "ground_state": {"method": "r²SCAN", "program": "dft", "energy_above_hull_meV_per_atom": 19, "magnetic_order": "none"}, "notes_on_the_results": {"notes": ["The parameters are for atoms at rest. Velocities are for the γ ray of 77.3 keV. The splitting has the sign of eQVzz, for the ground level's tabulated quadrupole moment Q of +547 mb (Stone, IAEA, INDC(NDS)-0833, 2021).", "At Au the isomer shift comes out as +3.86 mm/s.", "At Au, a coarser mesh of k-points changes the quadrupole splitting by 0.03 mm/s.", "By Löwdin's projections in the DFT code, Au's d orbitals hold 9.64 electrons, and dxy + dx²−y² − (dxz + dyz)/2 − dz² is −0.02, with z along the axis of Vzz. These counts move charge from anions to cations, so they compare only between sites with like neighbours, and to about 0.03 electron. A positive imbalance makes Vzz more positive, but uneven p orbitals, which aren't counted, often outweigh it.", "The isomer shift is against a source in Pt, from the density at the nucleus by a straight line that is fitted to the measured shifts of 12 sites. It misses those by nearly a fifth of their range, so the shift isn't given as a value."]}, "run_times": {"this_property": ["r²SCAN single point with electric field gradients (8 atoms, 2,700 k-points): 40 s on 4 vCPUs (Intel Xeon).", "r²SCAN single point with electric field gradients on a coarser k-mesh as a check (8 atoms, 1,372 k-points): 60 s on 4 vCPUs (Intel Xeon).", "r²SCAN single point (8 atoms, 726 k-points): 19 s on 4 vCPUs (AMD EPYC).", "Together these used 7.9 vCPU-minutes."]}}